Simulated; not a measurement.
{"material": "amorphous Ti₆₁Sc₃₉ oxide", "family": "amorphous high-κ oxides", "design": {"base": "Ti", "second": "Sc", "second_percent": 39, "third": null, "third_percent": 0, "fourth": null, "fourth_percent": 0, "nitrogen": 0}, "nominal_atomic_percent": {"O": 64.35, "Sc": 13.9, "Ti": 21.75}, "method": "One cell of this glass, which learned potentials quenched from the melt and DFT then relaxed. One cell's values scatter about the glass's. Springs kept the hot anions from pairing. So fast a quench leaves more disorder than a real glass has, and the composition may really crystallise or unmix. VASP then calculated the cells in r²SCAN+rVV10 at one k-point, without spin. A cell counts as relaxed if no force is over 0.15 eV/Å. A learned potential proposes how the ions follow a strain or a field, and directions in which it slides are pinned. That can leave one cell's modulus a fifth too high. The moduli are Voigt's averages, an upper bound. Neighbours are counted within 1.32 times the cation's usual distance to its three nearest anions, and their means are over the cations. The mean bond length averages each kind of bond's median. The formation energy is from the elements' crystals and molecules, whose runs had their own cutoff and k-meshes, with no correction. The electrons' responses are plain r²SCAN's. The spectrum is of independent electrons on a finer mesh, with the empty bands raised by HSE06's shift. Tauc's line is fitted where α is 30,000 to 200,000 per cm, and no gap is given where it ends well below the cells' lowest transitions. The index is at 633 nm, from ε∞ in a finite field, with that spectrum's dispersion.", "check_against_measurements": {"summary": "Against measurements on dense films and bulk glasses of oxides and oxynitrides, this method's mean error, and its root-mean-square error in a change, were: density 1% low and 5% (45 cases); Young's modulus 18% low and 21% (29 cases); index 1% high and 3% (34 cases); dielectric constant κ 3% low and 37% (76 cases); Tauc gap 13% low and 23% (31 cases, and 1 with no value). Over amorphous materials of all sorts, they were 1% high and 2% for 50 bond lengths, and 1% high and 13% for 53 coordination numbers. No formation energy or thermal conductivity was compared.", "properties": {"density": {"bar": "met", "least_change_taken_as_resolved": "12%"}, "Young's modulus": {"bar": "missed, with an error in a change of 21% (23% among films), against a bar of 11% and 64% for predicting no change", "least_change_taken_as_resolved": "26%"}, "refractive index": {"bar": "missed, with an error in a change of 4.1% among films, against a bar of 3.5% and 19% for predicting no change", "least_change_taken_as_resolved": "7%"}, "dielectric constant κ": {"bar": "missed, with an error in a change of 37% (45% among films), against a bar of 15% and 90% for predicting no change", "least_change_taken_as_resolved": "57%"}, "Tauc gap": {"bar": "missed, with an error in a change of 23%, against a bar of 9% and 39% for predicting no change", "least_change_taken_as_resolved": "26%"}, "mean bond length": {"bar": "missed, with an error in a change of 2.7% among films, against a bar of 2% and 22% for predicting no change", "least_change_taken_as_resolved": "4%"}, "mean coordination number": {"bar": "missed, with an error in a change of 13% (15% among films), against a bar of 10% and 69% for predicting no change", "least_change_taken_as_resolved": "17%"}}}, "atoms_in_the_cell": {"O": 65, "Sc": 14, "Ti": 22}, "density_g_per_cm3": 4.007, "youngs_modulus_gpa": 128.999, "mean_coordination": 5.944, "mean_bond_length_angstrom": 2.025, "formation_energy_ev_per_atom": -3.519, "static_dielectric_constant": 28.68, "refractive_index": 2.305, "tauc_gap_ev": 4.335, "bulk_modulus_gpa": 118.052, "shear_modulus_gpa": 48.942, "electronic_dielectric_constant": 5.047, "hse06_gap_between_levels_at_gamma_ev": 4.138, "failures": [], "structure_from_the_learned_potential": {"cubic_cell_side_angstrom": 10.418, "positions_angstrom": {"O": [[6.414, 1.592, 3.635], [5.18, 0.071, 6.586], [7.716, 10.244, 7.441], [2.087, 9.07, 4.833], [4.437, 0.177, 9.256], [8.116, 4.72, 6.445], [9.131, 2.232, 7.04], [7.759, 7.466, 6.425], [6.681, 9.675, 1.946], [4.56, 1.172, 1.494], [4.86, 3.562, 3.653], [4.867, 5.748, 9.93], [3.776, 5.956, 4.787], [1.376, 2.315, 8.017], [0.095, 7.316, 2.226], [9.789, 6.234, 9.609], [3.445, 3.252, 10.227], [10.264, 7.999, 7.967], [4.663, 8.216, 5.444], [1.269, 4.789, 10.199], [9.853, 9.299, 5.426], [1.011, 1.389, 5.19], [6.792, 6.953, 0.856], [3.907, 2.468, 7.764], [2.462, 2.842, 2.896], [10.122, 8.935, 0.241], [2.845, 7.724, 2.536], [1.207, 2.036, 0.294], [2.588, 0.199, 6.873], [2.904, 5.3, 8.147], [5.392, 6.442, 2.78], [8.716, 5.656, 1.459], [2.373, 7.409, 10.404], [4.529, 10.08, 3.661], [9.333, 0.72, 9.691], [7.34, 5.719, 8.694], [0.286, 4.117, 1.952], [8.24, 1.614, 1.58], [7.791, 8.421, 9.466], [4.692, 8.608, 0.396], [6.574, 2.639, 6.485], [6.647, 1.015, 9.989], [3.169, 4.986, 1.874], [10.066, 3.926, 4.68], [2.162, 3.755, 5.39], [7.164, 9.273, 4.706], [0.113, 1.553, 2.836], [1.797, 6.827, 6.103], [7.75, 4.592, 3.617], [2.052, 9.992, 9.848], [1.415, 9.912, 2.092], [5.146, 5.039, 7.191], [7.9, 7.245, 3.276], [3.698, 1.54, 5.007], [10.349, 0.106, 7.626], [9.798, 6.487, 5.147], [6.171, 3.266, 9.028], [1.453, 5.705, 3.82], [8.661, 1.21, 4.639], [0.263, 5.112, 7.426], [9.216, 9.68, 2.684], [6.623, 3.892, 1.193], [9.018, 3.329, 9.76], [2.681, 8.058, 7.933], [5.287, 7.831, 8.141]], "Sc": [[1.32, 6.412, 8.82], [8.599, 7.919, 1.371], [8.966, 6.256, 7.564], [3.925, 6.653, 6.862], [0.504, 10.227, 3.875], [5.799, 8.43, 3.479], [8.002, 3.189, 5.071], [5.776, 1.397, 7.982], [1.207, 9.011, 6.771], [4.072, 6.678, 1.204], [6.313, 8.865, 6.673], [9.753, 5.517, 3.237], [10.355, 0.595, 1.05], [2.745, 1.494, 9.393]], "Ti": [[9.299, 9.309, 8.997], [10.088, 1.984, 8.523], [7.832, 0.505, 2.977], [3.397, 8.945, 9.39], [3.371, 4.456, 3.67], [1.346, 8.268, 1.364], [6.708, 4.218, 7.465], [5.481, 10.383, 0.574], [8.983, 0.457, 6.328], [9.861, 4.789, 0.245], [1.979, 3.631, 1.076], [4.689, 1.659, 3.337], [4.198, 4.3, 8.895], [8.596, 7.917, 4.881], [0.868, 2.721, 3.924], [7.393, 2.647, 0.18], [2.568, 2.027, 6.425], [3.848, 10.015, 5.396], [2.474, 7.156, 4.28], [6.892, 5.421, 2.254], [0.845, 5.192, 5.75], [6.354, 6.978, 9.499]]}}, "structure_relaxed_by_dft": {"cubic_cell_side_angstrom": 10.41, "positions_angstrom": {"O": [[6.42, 1.594, 3.644], [5.185, 0.08, 6.561], [7.709, 10.244, 7.433], [2.088, 9.065, 4.827], [4.435, 0.178, 9.241], [8.11, 4.722, 6.444], [9.117, 2.232, 7.035], [7.763, 7.475, 6.414], [6.687, 9.656, 1.936], [4.565, 1.175, 1.486], [4.86, 3.55, 3.627], [4.863, 5.738, 9.93], [3.777, 5.95, 4.788], [1.379, 2.31, 8.001], [0.087, 7.313, 2.238], [9.774, 6.249, 9.619], [3.428, 3.252, 10.218], [10.256, 7.996, 7.96], [4.662, 8.211, 5.439], [1.254, 4.785, 10.19], [9.857, 9.29, 5.429], [1.004, 1.379, 5.197], [6.78, 6.955, 0.857], [3.908, 2.462, 7.754], [2.446, 2.854, 2.9], [10.106, 8.934, 0.244], [2.829, 7.701, 2.533], [1.207, 2.024, 0.295], [2.599, 0.196, 6.872], [2.906, 5.305, 8.152], [5.375, 6.424, 2.775], [8.705, 5.665, 1.47], [2.369, 7.398, 10.396], [4.545, 10.065, 3.649], [9.316, 0.725, 9.685], [7.335, 5.714, 8.691], [0.279, 4.12, 1.945], [8.242, 1.605, 1.578], [7.785, 8.406, 9.442], [4.675, 8.606, 0.4], [6.564, 2.642, 6.48], [6.649, 1.001, 9.975], [3.16, 4.979, 1.863], [10.056, 3.92, 4.69], [2.162, 3.752, 5.409], [7.163, 9.283, 4.701], [0.122, 1.544, 2.834], [1.789, 6.827, 6.097], [7.758, 4.585, 3.617], [2.037, 9.983, 9.804], [1.414, 9.898, 2.083], [5.14, 5.034, 7.182], [7.865, 7.247, 3.272], [3.684, 1.536, 4.986], [10.347, 0.111, 7.621], [9.794, 6.49, 5.137], [6.162, 3.265, 9.026], [1.457, 5.689, 3.822], [8.669, 1.215, 4.636], [0.258, 5.124, 7.429], [9.21, 9.668, 2.703], [6.627, 3.884, 1.195], [9.011, 3.325, 9.755], [2.669, 8.04, 7.927], [5.276, 7.823, 8.134]], "Sc": [[1.318, 6.409, 8.83], [8.581, 7.91, 1.354], [8.953, 6.269, 7.569], [3.922, 6.641, 6.854], [0.511, 10.211, 3.87], [5.816, 8.404, 3.473], [7.999, 3.193, 5.073], [5.775, 1.391, 7.971], [1.207, 9.009, 6.77], [4.061, 6.673, 1.196], [6.307, 8.86, 6.668], [9.755, 5.51, 3.233], [10.344, 0.596, 1.051], [2.741, 1.484, 9.383]], "Ti": [[9.293, 9.313, 8.989], [10.084, 1.982, 8.512], [7.818, 0.499, 2.983], [3.398, 8.941, 9.37], [3.378, 4.459, 3.661], [1.342, 8.252, 1.364], [6.703, 4.216, 7.458], [5.478, 10.369, 0.568], [8.981, 0.457, 6.318], [9.844, 4.789, 0.244], [1.971, 3.624, 1.081], [4.688, 1.65, 3.327], [4.203, 4.294, 8.894], [8.593, 7.921, 4.865], [0.861, 2.706, 3.938], [7.393, 2.637, 0.178], [2.576, 2.029, 6.424], [3.847, 10.005, 5.379], [2.467, 7.151, 4.284], [6.891, 5.413, 2.257], [0.837, 5.184, 5.75], [6.351, 6.974, 9.495]]}}, "run_times": ["melt and quench on the learned potential PET-MAD-S 1.6 (with VASP's single points, to correct its pressure), 6 runs (101 atoms): 3,259 to 14,993 s each on 4 vCPUs (AMD EPYC, Intel Xeon).", "r²SCAN+rVV10 relaxation in VASP, 6 runs (101 atoms): 520 to 1,389 s each on 16 vCPUs (AMD EPYC, Intel Xeon).", "r²SCAN response to a field in VASP, 4 runs (101 atoms): 1,087 to 2,638 s each on 16 vCPUs (AMD EPYC, Intel Xeon).", "r²SCAN+rVV10 force constants in VASP, 4 runs (101 atoms): 534 to 1,621 s each on 16 vCPUs (AMD EPYC, Intel Xeon).", "r²SCAN+rVV10 elastic constants in VASP, 6 runs (101 atoms): 1,358 to 3,531 s each on 16 vCPUs (AMD EPYC, Intel Xeon).", "HSE06 levels in VASP, 4 runs (101 atoms): 304 to 532 s each on 16 vCPUs (AMD EPYC, Intel Xeon).", "r²SCAN optical spectrum in VASP, 4 runs (101 atoms): 606 to 1,272 s each on 16 vCPUs (AMD EPYC, Intel Xeon)."]}